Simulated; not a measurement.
{"film": "amorphous In–Ga–Zn oxide (In:Ga:Zn = 4:1:1)", "defect": "one H in an oxygen vacancy", "method": "Plane-wave PAW DFT in VASP 6.6.1, with the potentials In_d, Ga_d_GW, Zn, O and H, at 450 eV, in a periodic amorphous cell of about 72 metal atoms, made self-consistent at the one k-point (¼, ¼, ¼). Each run begins with a rough one in PBEsol, which in a charged cell gives a BRMIX warning, as it starts from neutral atoms. Every run is a single point at a structure that r²SCAN relaxed in our DFT code, in a cell that a learned potential had quenched. A defect's structure is a minimum from a search about one site. It needn't be the lowest there, nor its charge the stable one. The cell has one defect for about 100 O, and a uniform background cancels any charge. Its O are matched to the perfect film's by the least movement, which also names any vacant site, and a distance from the defect is from the nearest of that site and its H. r²SCAN and LAK are meta-GGAs, and HSE06 is a screened hybrid. A quadrupole coupling, as NMR sees it, is C_Q = eQV_zz/h, where V_zz is the largest principal value in size of the electric field gradient at the nucleus, with the atoms at rest and no spin. η is that tensor's asymmetry, from 0 to 1, and near 1 the sign of C_Q means little. Q is 2.85783 for ²H, −25.58 for ¹⁷O, 772 for ¹¹⁵In, 107 for ⁷¹Ga and 122 for ⁶⁷Zn, in mb (Pyykkö, Mol. Phys. 116, 1328, 2018), the last good to 8%. The cores are frozen, so their polarisation is left out. The atoms described are any H, any hydroxyl's O, the nearest metal to any H on metal and, where electrons are trapped, the nearby metal or pair of metals whose spheres gain most s electrons in r²SCAN. Beside an H, those must also match the metals that hold the electrons in our DFT code. If that leaves no O or no metal, the most changed one is added, which is that within 4 Å whose 1s level the defect moves most, up or down. In, Ga and Zn count as bonded to O within 2.65, 2.35 and 2.5 Å, and to H within 2.45, 2.2 and 2.25, and H to O within 1.3.", "film's_making": "The film is modelled by 7 cubic, periodic and stoichiometric cells of 174 atoms, with no surface and no hydrogen of their own. A learned potential cooled each from a melt, at 10 K/ps from 1,900 to 700 K, at no pressure. 1 more of this film's cells was dropped for beginning to crystallise. r²SCAN relaxed the cells to zero pressure, though a cube keeps a shear stress of about 1 GPa, and aged them: it put a vacancy (neutral, and +2) or a proton at each O, or a hydride beside each metal atom, relaxed, undid that and relaxed again, and kept any form that was over 0.04 eV lower with no O–O or metal–metal bond. A wider search can still find lower ones. A sputtered or ALD film isn't made so, and its structure may differ.", "known_errors": "Against PySCF's r²SCAN with all electrons in 11 small molecules, the gradients at In, Ga and Zn were on average 10 to 12% too small with the usual potentials, and 2 to 4% with semicore ones, which free the next s and p shells. With either they were about 4% too small at O, and 3% too large at H. In four cells of amorphous InGaZnO₄, semicore potentials raised In's by 10%, Ga's by 9% and Zn's by 4%. No value here is corrected for that. In five defects' cells with the usual potentials, a cutoff of 600 eV or four k-points moved an element's in r²SCAN by under 1% on average. No larger cell was tried, and no second code has repeated a film.", "lab_check": "Against seven measured couplings of Zn, Ga and O in crystalline oxides and hydroxides, r²SCAN's median miss was 20%, which misses our bar of 15%, LAK's 20% and HSE06's 18%. r²SCAN's were 20 to 26% too small at three Ga, 43% at the one Zn, and up to 17% too large at three O. With semicore potentials, which we tried afterwards, its median miss was 18%. We found none at In or H, or in a film.", "series": "Quadrupole couplings: single H atoms in oxygen vacancies in amorphous In–Ga–Zn oxide (In:Ga:Zn = 4:1:1)", "cell": {"name": "cell 1, site 98", "atoms_with_no_defect": "In48 Ga12 Zn12 O102", "side_Å": 13.16, "film's_density_g/cm³": 6.37}, "charge": "+1", "hydrogen_is": "H on metal", "metals_about_the_vacant_site_in_the_perfect_film": "In4", "atoms_within_4_Å_of_the_defect_or_described_below,_by_their_numbers_in_this_cell,_xyz_in_Å": "the vacant site: -0.76 -1.11 0.31; H 173: 0.00 0.00 0.00; In 0: 1.16 -1.38 -0.06; In 29: -1.46 0.16 -1.40; In 7: -1.80 -2.87 0.85; O 116: 0.11 -3.12 0.03; O 111: -3.04 -1.19 0.64; O 149: -2.18 1.52 0.03; O 105: 1.17 -1.19 2.15; O 153: -0.17 -1.37 -2.30; In 23: -0.71 -0.13 2.88; O 167: -0.03 1.67 2.21; O 123: -1.34 -2.16 2.87; O 172: -0.10 1.40 -2.48; O 135: -2.39 -3.19 -1.30; O 93: 3.03 -1.50 -0.86; O 94: 0.76 3.41 0.18; In 37: -1.20 3.10 1.11; In 46: 1.98 2.41 1.60; O 154: -3.23 -0.53 -2.27; In 1: 1.27 2.92 -1.90; In 39: -4.19 -1.85 -0.95; O 115: 2.97 1.79 -1.53; O 78: 3.36 0.89 1.57; In 21: -3.87 0.83 1.37; O 129: -2.86 0.31 3.25; In 20: 0.69 -2.94 3.44; In 35: -1.27 -2.98 -3.10; O 168: -1.63 -4.90 1.22", "nuclei": [{"nucleus": "²H of atom 173", "is": "an H on metal", "neighbours_(and_how_many_O_each_metal_has)": "In at 1.80 Å (4 O), In at 2.03 Å (4 O); nearest O at 2.66 and 2.68 Å", "C_Q_MHz": {"r²SCAN": 0.051, "LAK": 0.053, "HSE06": 0.052}, "η": {"r²SCAN": 0.38, "LAK": 0.38, "HSE06": 0.37}}, {"nucleus": "¹⁷O of atom 129", "is": "the most changed O within 4 Å", "neighbours_(and_how_many_O_each_metal_has)": "In at 2.17 Å (6 O), In at 2.20 Å (6 O), In at 2.22 Å (5 O), In at 2.35 Å (6 O)", "from_the_defect_Å": 3.88, "in_the_perfect_film": "In at 2.13 Å (6 O), In at 2.14 Å (6 O), In at 2.21 Å (6 O)", "moved_from_there_Å": 0.16, "in_the_perfect_film_in_r²SCAN": {"C_Q_MHz": 3.47, "η": 0.65}, "C_Q_MHz": {"r²SCAN": 1.93, "LAK": 1.82, "HSE06": 2.09}, "η": {"r²SCAN": 0.26, "LAK": 0.28, "HSE06": 0.25}}, {"nucleus": "¹¹⁵In of atom 0", "is": "the nearest metal to an H on metal", "neighbours": "O at 2.03, 2.04, 2.22 and 2.60 Å; H at 1.80 Å; nearest metal In at 3.32 Å", "from_the_defect_Å": 1.8, "in_the_perfect_film": "O at 2.06, 2.09, 2.11, 2.20 and 2.24 Å; nearest metal In at 3.27 Å", "moved_from_there_Å": 0.54, "in_the_perfect_film_in_r²SCAN": {"C_Q_MHz": 282, "η": 0.23}, "C_Q_MHz": {"r²SCAN": 293, "LAK": 292, "HSE06": 308}, "η": {"r²SCAN": 0.5, "LAK": 0.51, "HSE06": 0.53}}], "other_atoms_within_4_Å": {"columns": "the atom (and its neighbours), its distance from the defect in Å, C_Q in MHz in the perfect film in r²SCAN, the same here in r²SCAN, LAK and HSE06, and η here in r²SCAN", "rows": ["In 29 (4 O and 1 H, was 5 O) 2.03 -87 298 295 313 0.12", "In 7 (5 O) 2.12 -251 -234 -232 -250 0.54", "O 116 (In3) 2.20 4.42 5.34 5.00 5.60 0.46", "O 111 (In3) 2.31 5.60 4.30 3.97 4.59 0.69", "O 149 (In4) 2.66 2.61 -3.09 -2.88 -3.23 0.58", "O 105 (In4, was In3) 2.67 4.76 -2.64 -2.57 -2.75 0.60", "O 153 (In3Ga) 2.68 1.64 2.05 1.95 2.19 0.05", "In 23 (5 O) 2.75 230 -275 -273 -290 0.46", "O 167 (In4) 2.77 2.08 -2.94 -2.71 -3.08 0.94", "O 123 (In4) 2.83 -1.53 1.43 1.35 1.53 0.65", "O 172 (In2Ga) 2.85 4.95 2.61 2.47 2.79 0.41", "O 135 (In3Ga, was In2Ga) 3.10 4.92 2.74 2.59 2.84 0.86", "O 93 (In2Zn2) 3.49 1.76 -3.11 -2.88 -3.32 0.03", "O 94 (In3Zn) 3.50 0.98 1.50 1.32 1.69 0.46", "In 37 (6 O, was 5 O) 3.50 175 -211 -209 -221 0.42", "In 46 (5 O) 3.50 158 158 155 166 0.71", "O 154 (In3) 3.61 6.51 4.86 4.47 5.14 0.43", "In 1 (6 O) 3.71 -166 258 257 270 0.62", "In 39 (5 O, was 4 O) 3.73 210 208 205 221 0.84", "O 115 (InGaZn) 3.79 4.54 4.48 4.14 4.72 0.46", "O 78 (In3) 3.81 4.94 4.76 4.29 5.05 0.53", "In 21 (6 O) 3.82 126 125 124 132 0.27", "In 20 (5 O, was 4 O) 3.90 -256 -311 -308 -331 0.26", "In 35 (5 O) 3.93 266 163 159 171 0.46", "O 168 (In2Ga) 4.00 5.74 5.30 4.95 5.51 0.11"]}, "run_times": ["r²SCAN ground state, with core levels and field gradients, in VASP, 2 runs (174 atoms): 475 to 538 s each on 16 vCPUs (Intel Xeon).", "LAK ground state, with core levels and field gradients, in VASP (174 atoms): 984 s on 16 vCPUs (AMD EPYC).", "HSE06 ground state, with core levels and field gradients, in VASP (174 atoms): 3,984 s on 16 vCPUs (AMD EPYC)."]}